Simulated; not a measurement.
{"property": "binding of a point defect to a dislocation", "host": "SiC", "host_structure": "4H", "dislocation": "basal 90° Shockley partial", "burgers_vector": "1/3⟨1-100⟩, 1.78 Å long", "line": "⟨11-20⟩", "glide_plane": "(0001)", "core": "C core", "form": "glide set, with the single-period reconstruction, which in r²SCAN lies 0.08 eV/Å above the lowest form found", "defect": "In in place of Si", "series": ["Substitutes for Si, and its vacancy, at the basal 90° Shockley partial (C core; single period) in 4H-SiC, by defect", "In in place of Si at the dislocations of 4H-SiC, by dislocation"], "definition": "The defect's energy in the perfect crystal less that at its best place found at the core, each over the same cell without it, so that a positive value means attraction. The defect is defined by the atoms added and removed, and may take any shape. The main value has the Fermi level at the middle of each method's own gap, and on each side the charge that HSE06 makes stable there, among those found. The cores' own bands keep their filling.", "cell": "A periodic cell of 896 atoms, 12.3 Å long along the line, has two straight dislocations of opposite sign, joined by a ribbon of single Shockley stacking fault. Each lies 19 Å from the nearest other, and the cell was strained to cancel its mean stress, except along the line. The two cores are chemically unlike. One dislocation takes the defect.", "method": "Plane-wave PAW DFT in our DFT code, at 0 K, with no vibrations or spin–orbit coupling. Every run has a cutoff of 330 eV (the middle of its fade, and below the program's default for many elements) and Gaussian smearing of 0.01 eV. r²SCAN relaxed the structures, at its own lattice. The values in HSE06 and a dielectric-dependent r²SCAN hybrid (15.1% exact exchange, which is 1/ε∞ in r²SCAN) are single points on those. Each supercell's energy follows our DFT code's search for lower electronic states, magnetic ones included. The reference is a perfect supercell of 896 atoms with the same length along the line. Forces are under 0.02 eV/Å, at the k-point (¼, ¼, ¼). Charged cells have Kumagai and Oba's correction, with r²SCAN's static permittivity (a mean of 10.0), and the two cells are aligned by the potential at the atoms farthest from the cores. A charge counts only where our own test finds its carriers bound to the defect, and not spread through the cell or along a core. A carrier that only a hybrid's own relaxation would trap is missed.", "search": "At the core the learned potential PET-MAD made 56 relaxations, from unlike sites and from random leaps. At each charge of the main search another learned potential relaxed 33 starts. DFT relaxed 18 structures: the lowest of those and some sites picked for their strain or bonding, and at other charges its own lowest and some with a bond opened. The perfect crystal was searched likewise, with 12 in DFT.", "known_errors": "This kind of calculation missed its small check against measurements. In Si, r²SCAN binds neutral O 44% and neutral B 90% more strongly than measured, and neutral Au 53% more weakly, though measurements average over sites. A weaker check of sites, mostly against images of nitride alloys, passed with 9 of 10: in eight cases in GaN, AlN and diamond (four from one experiment) r²SCAN puts the solute on the observed side of the core, as its size alone would, and in GaN it picks the dislocation that gathers more Al, but not the one that gathers more Mg. Binding energies in other hosts, and the charge levels, are unchecked. In 15 repeats, a cell with 1.8 times the atoms changed r²SCAN's binding by 0.025 eV (3%) on average, and by up to 0.08 eV (20%) for a charged dopant in GaAs. In 5, a longer line changed it by 0.016 eV (1%) on average. In 29 random cases, two searches from different seeds, one twice as wide and neither with exchanges of atoms, gave main values within 0.05 eV in 25. For a vacancy and an interstitial in SiC they differed by 0.6 and 0.7 eV (19 and 66%). In 6 cases the energy at some charge differed by over 0.1 eV, so the other charges and the levels are less sure. On 67 bindings in 14 semiconductors, r²SCAN in VASP differed by 0.024 eV (2%) on average, and at most by 0.18 eV (43%), for Cu in InP. That leaves out five in which VASP ended in another spin state, and those in which it gave no value. In 58 tests of r²SCAN, PBEsol and RPBE on small cells, these settings gave forces within 0.5% of those at 600 eV with the default cores.", "charge": {"at_the_core": -1, "in_the_perfect_crystal": -1}, "binding_energy_eV": {"r²SCAN": 1.12, "HSE06": 1.1, "dielectric-dependent r²SCAN hybrid": 1.15}, "agreement": "All find attraction. They span 0.05 eV, or 4% of their mean size.", "by_charge": {"+3": {"r²SCAN at the core": "leaves holes in a band", "r²SCAN in the perfect crystal": "leaves holes in a band"}, "+2": {"r²SCAN at the core": "not calculated", "r²SCAN in the perfect crystal": "leaves holes in a band"}, "+1": {"r²SCAN at the core": "5 C at 2.13–2.59 Å, 0.0 μB", "r²SCAN in the perfect crystal": "leaves holes in a band"}, "0": {"r²SCAN at the core": "4 C at 2.14–2.21 Å, 1.0 μB", "r²SCAN in the perfect crystal": "4 C at 2.11–2.16 Å, 1.0 μB", "binding_eV": {"r²SCAN": 1.31, "HSE06": 1.45}}, "−1": {"r²SCAN at the core": "4 C at 2.15–2.19 Å, 0.0 μB", "r²SCAN in the perfect crystal": "4 C at 2.12–2.13 Å, 0.0 μB", "binding_eV": {"r²SCAN": 1.12, "HSE06": 1.1}}}, "charge_levels": {"about": "Transitions between the charges that count, in eV above the perfect crystal's valence edge, so with no shallow, hydrogen-like ones. HSE06 has only the charges that r²SCAN makes stable in or near its gap, at the core or in the crystal. The core's are given only within the window in which the clean core stays neutral, as judged by the clean array's bands and by opening a bond to trap two carriers.", "r²SCAN": {"crystal's_gap": 2.61, "in_the_perfect_crystal": {"0/−1": 0.22}, "window": [0.51, 2.07], "at_the_core": "none found", "binding_eV_with_the_Fermi_level_at_the_window's_ends": [1.12, 1.12]}, "HSE06": {"crystal's_gap": 3.14, "in_the_perfect_crystal": {"0/−1": 0.37}, "window": [0.51, 2.61], "at_the_core": {"+1/0": 0.72, "0/−1": 0.73}, "binding_eV_with_the_Fermi_level_at_the_window's_ends": [1.52, 1.1]}}, "by_place": {"about": "r²SCAN's binding at each unlike place that it relaxed, with the charge −1 there and in the perfect crystal. The crystal has hexagonal and cubic sites, and the reference is the lower, so a place of the other sort includes their difference.", "columns": ["x from the core's middle (Å)", "y", "the clean site's volume (% over the crystal's)", "nearest atoms", "binding (eV)"], "rows": [[0.4, 3.1, 6.3, "4 C at 2.15–2.19 Å", 1.12], [-2.4, 3.2, 3.5, "4 C at 2.15–2.16 Å", 0.68], [-1.7, 0.7, 2.1, "4 C at 2.09–2.24 Å", 0.58], [1.6, 0.7, 2.7, "4 C at 2.10–2.20 Å", 0.53], [-5.8, -9.4, 0.3, "4 C at 2.12 Å", -0.15, "between the dislocations"], [1.2, -1.9, -5.9, "4 C at 2.08–2.14 Å", -0.75]]}, "structures_in_r²SCAN": {"about": "Of the main states. Atoms are given in Å from the guest, with z along the line, and at the core y normal to (0001). The crystal's nearest neighbours are 1.89 Å apart. A Löwdin charge depends on its basis, and suits only a comparison of the two places.", "clean_core": {"period_ang": 3.08, "in_6.16_ang_of_line": {"rings_of_3_4_5_or_7_atoms": {"5": 2, "7": 6}, "atoms_without_their_four_usual_neighbours": {"C bonded to 1 C and 3 Si": 4}}, "shortest_and_longest_bonds_ang": {"Si–C": [1.82, 1.99], "C–C": [1.72, 1.72]}, "least_and_greatest_bond_angle_deg": [96, 134]}, "at_the_core": {"ang_from_the_core's_middle": 3.1, "side": "away from the extra half-plane (stretched)", "clean_site's_Voronoi_volume_percent_over_the_crystal's": 6.3, "clean_site's_neighbours": {"C": 4}, "electron's_potential_energy_at_the_clean_site_over_the_far_atoms'_eV": -0.33, "nearest_atoms": "4 C at 2.15–2.19 Å", "ang_off_its_site": 0.06, "host_atoms_that_moved_over_0.3_bonds": 0, "Lowdin_charge_e": 0.68, "moment_added_to_the_cell_muB": 0.0, "charge_correction_eV": 0.07, "atoms": ["In 0.00 0.00 0.00", "C 1.12 -0.66 -1.71", "C 1.14 -0.66 1.73", "C -2.07 -0.64 -0.24", "C 0.02 2.18 -0.08", "Si 0.07 0.00 3.06", "Si 1.22 -2.49 -1.33", "Si -2.78 0.08 1.32", "Si 0.06 0.01 -3.13", "Si -0.88 2.66 1.44", "Si 2.81 0.09 -1.56", "Si 1.81 2.66 -0.06", "Si 2.83 0.08 1.57", "Si -0.88 2.66 -1.63", "Si -2.08 -2.48 -0.44", "C 0.40 -3.23 0.35", "Si -2.79 0.08 -1.76", "Si 1.23 -2.51 1.81"]}, "in_the_perfect_crystal": {"nearest_atoms": "4 C at 2.12–2.13 Å", "ang_off_its_site": 0.01, "host_atoms_that_moved_over_0.3_bonds": 0, "Lowdin_charge_e": 0.66, "moment_added_to_the_cell_muB": 0.0, "charge_correction_eV": 0.07, "atoms": ["In 0.00 0.00 0.00", "C -1.01 -0.72 1.73", "C -1.01 -0.72 -1.73", "C 2.00 -0.72 0.00", "C 0.00 2.13 0.00", "Si -0.03 -0.02 -3.10", "Si -0.03 -0.02 3.10", "Si 2.71 -0.02 -1.54", "Si 2.71 -0.02 1.54", "Si 1.78 2.56 0.00", "Si -2.69 -0.02 -1.57", "Si -2.69 -0.02 1.57", "Si -0.89 2.56 1.54", "Si -0.89 2.56 -1.54", "Si 1.81 -2.54 0.00", "Si -0.91 -2.54 -1.57", "Si -0.91 -2.54 1.57"]}}, "run_times": ["r²SCAN relaxation of the host alone in the dipole's cell, with a search for lower electronic states, in our DFT code (896 atoms): 529 s on 32 vCPUs (AMD EPYC).", "a search of a defect's sites and shapes, with the learned potential PET-MAD, 2 runs (896 atoms): 136 to 300 s each on 16 vCPUs (AMD EPYC).", "r²SCAN relaxation of the defect in the dipole's cell, with a search for lower electronic states, in our DFT code, 18 runs (896 atoms): 32 to 306 s each on one H100.", "relaxations with a learned potential, and not DFT, 9 runs (896 atoms): 6 to 14 s each on one shared H100.", "HSE06 single point of the defect in the dipole's cell, with a search for lower electronic states, in our DFT code, 3 runs (896 atoms): 62 to 64 s each on one H100.", "HSE06 single point of the host alone in the dipole's cell, with a search for lower electronic states, in our DFT code (896 atoms): 61 s on one H200.", "r²SCAN relaxation of carriers that the clean core traps, in the dipole's cell, with a search for lower electronic states, in our DFT code, 2 runs (896 atoms): 3,020 to 3,118 s each on 32 vCPUs (AMD EPYC).", "dielectric-dependent r²SCAN hybrid single point of the defect in the dipole's cell, with a search for lower electronic states, in our DFT code (896 atoms): 85 s on one H100.", "dielectric-dependent r²SCAN hybrid single point of the host alone in the dipole's cell, with a search for lower electronic states, in our DFT code (896 atoms): 83 s on one H100.", "r²SCAN relaxation of the host alone in the perfect supercell, with a search for lower electronic states, in our DFT code (896 atoms): 455 s on 32 vCPUs (AMD EPYC).", "r²SCAN relaxation of the defect in the perfect supercell, with a search for lower electronic states, in our DFT code, 11 runs (896 atoms): 35 to 163 s each on one H100.", "r²SCAN relaxation of the defect in the perfect supercell, with a search for lower electronic states, in our DFT code (896 atoms): 3,800 s on 32 vCPUs (AMD EPYC 9755).", "HSE06 single point of the defect in the perfect supercell, with a search for lower electronic states, in our DFT code, 2 runs (896 atoms): 63 to 84 s each on one H100.", "HSE06 single point of the host alone in the perfect supercell, with a search for lower electronic states, in our DFT code (896 atoms): 61 s on one H200.", "dielectric-dependent r²SCAN hybrid single point of the defect in the perfect supercell, with a search for lower electronic states, in our DFT code (896 atoms): 88 s on one H100.", "dielectric-dependent r²SCAN hybrid single point of the host alone in the perfect supercell, with a search for lower electronic states, in our DFT code (896 atoms): 88 s on one H100."]}